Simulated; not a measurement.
{"series": "The Bi–In system: Hall coefficients", "what_changes": "the structure, and the share of In where the formulas differ", "about": "These values are gathered from the members' own records, and the series may have further members that aren't given here. A pair of members is compared in the methods that have both. The methods disagree on it if two put it in opposite orders, each by more than any stated margin, and it's otherwise too close to tell if one is within that margin. Signs are counted likewise. A percentage is null where the mean size is within the margin. Agreement between methods doesn't show that they're right.", "quantities": [{"quantity": "the mean weak-field Hall coefficient at 295 K, for equal mean free paths, in 1e-10 m³/C", "methods_and_checks": ["Plane-wave PAW DFT, on perfect crystals at zero pressure, some of which may really be disordered, or stable only at another pressure or temperature. The main method is r²SCAN. Every method takes the main one's 0 K lattice. The transport is semiclassical, and the scattering isn't calculated: all states are assumed to have equal paths. The mean is a third of the Hall tensor's trace, and is negative for electrons. Our Hall coefficients missed their lab check, which was fixed beforehand for equal paths. In 15 nonmagnetic compounds at room temperature, two of them silicides and none an aluminide, the main method's differed from the measured ones by a median 59%, with one sign wrong, and 5 of 14 elements' signs were wrong too. For equal times the compounds' differed by 57%, with no sign wrong. With the phonons' own scattering they differed by 39%, with no sign wrong, in the 14 that gave a value. Most of the measurements are of films or were read off figures, and three doubtful ones were left out. Other studies of three of our worst misses, which we looked for only afterwards, differ from those used by up to tenfold and lie nearer to ours, so these figures may overstate our errors up to twofold."], "members": [{"member": "InBi (P4/nmm)", "note": "Dispersion may matter to its structure, and was left out, so any weakly bound layers or chains may lie too far apart. The mean Hall coefficient's sign depends on the scattering: r²SCAN's for equal paths is the opposite of that for equal times and the phonons' own scattering in r²SCAN, and so may be wrong. In r²SCAN its bands' parts of the mean Hall coefficient for equal paths nearly cancel, so unequal scattering could change even its sign.", "r²SCAN": 5.09, "PBEsol": 5.81, "LAK": 4.75, "HSE06": 5.14, "r²SCAN with spin–orbit coupling": 86.9}, {"member": "In5Bi3 (I4/mcm)", "note": "Dispersion may matter to its structure, and was left out, so any weakly bound layers or chains may lie too far apart. In HSE06 the program warned of a possible lower state, with a gap or unpaired spins, though true metals can get that warning too. None was searched for. For a field along at least one axis, the Hall coefficient's sign depends on the scattering. At 0 K, finer settings move r²SCAN's Hall tensor for equal paths by over 5% of its largest component. In r²SCAN its bands' parts of the mean Hall coefficient for equal paths nearly cancel, so unequal scattering could change even its sign.", "r²SCAN": -2.52, "PBEsol": -1.92, "LAK": -3.37, "HSE06": -2.95, "r²SCAN with spin–orbit coupling": -10.5}, {"member": "In2Bi (P6_3/mmc)", "note": "Dispersion may matter to its structure, and was left out, so any weakly bound layers or chains may lie too far apart. For a field along at least one axis, the Hall coefficient's sign depends on the scattering.", "r²SCAN": -4.08, "PBEsol": -3.91, "LAK": -4.08, "HSE06": -4.03, "r²SCAN with spin–orbit coupling": -3.74}], "agreement": {"margin": 0.05, "all methods": {"on_each_member's_sign": {"agree": 3, "disagree": 0}, "on_each_pair's_order": {"agree": 2, "disagree": 1}}, "PBEsol against r²SCAN": {"on_each_member's_sign": {"agree": 3, "disagree": 0}, "on_each_pair's_order": {"agree": 3, "disagree": 0}, "mean_difference": 0.497, "mean_absolute_difference_as_percent_of_the_mean_size": 12.7, "mean_absolute_difference_in_changes_between_members_as_percent_of_their_mean_size": 6.0}, "LAK against r²SCAN": {"on_each_member's_sign": {"agree": 3, "disagree": 0}, "on_each_pair's_order": {"agree": 3, "disagree": 0}, "mean_difference": -0.397, "mean_absolute_difference_as_percent_of_the_mean_size": 10.2, "mean_absolute_difference_in_changes_between_members_as_percent_of_their_mean_size": 9.3}, "HSE06 against r²SCAN": {"on_each_member's_sign": {"agree": 3, "disagree": 0}, "on_each_pair's_order": {"agree": 3, "disagree": 0}, "mean_difference": -0.11, "mean_absolute_difference_as_percent_of_the_mean_size": 4.5, "mean_absolute_difference_in_changes_between_members_as_percent_of_their_mean_size": 5.2}, "r²SCAN with spin–orbit coupling against r²SCAN": {"on_each_member's_sign": {"agree": 3, "disagree": 0}, "on_each_pair's_order": {"agree": 2, "disagree": 1}, "mean_difference": 24.7, "mean_absolute_difference_as_percent_of_the_mean_size": 771.0, "mean_absolute_difference_in_changes_between_members_as_percent_of_their_mean_size": 979.2}}}, {"quantity": "the mean weak-field Hall coefficient at 295 K, for equal relaxation times, in 1e-10 m³/C", "methods_and_checks": ["Plane-wave PAW DFT, on perfect crystals at zero pressure, some of which may really be disordered, or stable only at another pressure or temperature. The main method is r²SCAN. Every method takes the main one's 0 K lattice. The transport is semiclassical, and the scattering isn't calculated: all states are assumed to have equal times. The mean is a third of the Hall tensor's trace, and is negative for electrons. Our Hall coefficients missed their lab check, which was fixed beforehand for equal paths. In 15 nonmagnetic compounds at room temperature, two of them silicides and none an aluminide, the main method's differed from the measured ones by a median 59%, with one sign wrong, and 5 of 14 elements' signs were wrong too. For equal times the compounds' differed by 57%, with no sign wrong. With the phonons' own scattering they differed by 39%, with no sign wrong, in the 14 that gave a value. Most of the measurements are of films or were read off figures, and three doubtful ones were left out. Other studies of three of our worst misses, which we looked for only afterwards, differ from those used by up to tenfold and lie nearer to ours, so these figures may overstate our errors up to twofold."], "members": [{"member": "InBi (P4/nmm)", "note": "Dispersion may matter to its structure, and was left out, so any weakly bound layers or chains may lie too far apart. The mean Hall coefficient's sign depends on the scattering: r²SCAN's for equal paths is the opposite of that for equal times and the phonons' own scattering in r²SCAN, and so may be wrong. In r²SCAN its bands' parts of the mean Hall coefficient for equal paths nearly cancel, so unequal scattering could change even its sign.", "r²SCAN": -7.63, "PBEsol": -1.92, "LAK": -6.91, "HSE06": -8.0, "r²SCAN with spin–orbit coupling": 26.1}, {"member": "In5Bi3 (I4/mcm)", "note": "Dispersion may matter to its structure, and was left out, so any weakly bound layers or chains may lie too far apart. In HSE06 the program warned of a possible lower state, with a gap or unpaired spins, though true metals can get that warning too. None was searched for. For a field along at least one axis, the Hall coefficient's sign depends on the scattering. At 0 K, finer settings move r²SCAN's Hall tensor for equal paths by over 5% of its largest component. In r²SCAN its bands' parts of the mean Hall coefficient for equal paths nearly cancel, so unequal scattering could change even its sign.", "r²SCAN": -2.61, "PBEsol": -1.83, "LAK": -4.06, "HSE06": -3.18, "r²SCAN with spin–orbit coupling": -9.16}, {"member": "In2Bi (P6_3/mmc)", "note": "Dispersion may matter to its structure, and was left out, so any weakly bound layers or chains may lie too far apart. For a field along at least one axis, the Hall coefficient's sign depends on the scattering.", "r²SCAN": -1.97, "PBEsol": -2.47, "LAK": -1.8, "HSE06": -2.03, "r²SCAN with spin–orbit coupling": -1.64}], "agreement": {"margin": 0.05, "all methods": {"on_each_member's_sign": {"agree": 2, "disagree": 1}, "on_each_pair's_order": {"agree": 0, "disagree": 3}}, "PBEsol against r²SCAN": {"on_each_member's_sign": {"agree": 3, "disagree": 0}, "on_each_pair's_order": {"agree": 1, "disagree": 2}, "mean_difference": 2.0, "mean_absolute_difference_as_percent_of_the_mean_size": 57.2, "mean_absolute_difference_in_changes_between_members_as_percent_of_their_mean_size": 109.7}, "LAK against r²SCAN": {"on_each_member's_sign": {"agree": 3, "disagree": 0}, "on_each_pair's_order": {"agree": 3, "disagree": 0}, "mean_difference": -0.187, "mean_absolute_difference_as_percent_of_the_mean_size": 19.2, "mean_absolute_difference_in_changes_between_members_as_percent_of_their_mean_size": 38.3}, "HSE06 against r²SCAN": {"on_each_member's_sign": {"agree": 3, "disagree": 0}, "on_each_pair's_order": {"agree": 3, "disagree": 0}, "mean_difference": -0.333, "mean_absolute_difference_as_percent_of_the_mean_size": 8.2, "mean_absolute_difference_in_changes_between_members_as_percent_of_their_mean_size": 9.0}, "r²SCAN with spin–orbit coupling against r²SCAN": {"on_each_member's_sign": {"agree": 2, "disagree": 1}, "on_each_pair's_order": {"agree": 1, "disagree": 2}, "mean_difference": 9.17, "mean_absolute_difference_as_percent_of_the_mean_size": 332.6, "mean_absolute_difference_in_changes_between_members_as_percent_of_their_mean_size": 711.7}}}, {"quantity": "the transverse magnetoresistance at 295 K, in 10 T and for a path of 10 nm, in %", "methods_and_checks": ["Plane-wave PAW DFT, on perfect crystals at zero pressure, some of which may really be disordered, or stable only at another pressure or temperature. The main method is r²SCAN. Every method takes the main one's 0 K lattice. The transport is semiclassical, and the scattering isn't calculated: all states are assumed to have equal paths. It's a mean over three axes at right angles, and has no lab check."], "members": [{"member": "InBi (P4/nmm)", "note": "Dispersion may matter to its structure, and was left out, so any weakly bound layers or chains may lie too far apart.", "r²SCAN": 4.4, "PBEsol": 4.6, "LAK": 4.6, "HSE06": 4.3, "r²SCAN with spin–orbit coupling": 3.6}, {"member": "In5Bi3 (I4/mcm)", "note": "Dispersion may matter to its structure, and was left out, so any weakly bound layers or chains may lie too far apart. In HSE06 the program warned of a possible lower state, with a gap or unpaired spins, though true metals can get that warning too. None was searched for.", "r²SCAN": 11.0, "PBEsol": 11.0, "LAK": 11.0, "HSE06": 11.0, "r²SCAN with spin–orbit coupling": 5.1}, {"member": "In2Bi (P6_3/mmc)", "note": "Dispersion may matter to its structure, and was left out, so any weakly bound layers or chains may lie too far apart.", "r²SCAN": 4.1, "PBEsol": 4.5, "LAK": 4.0, "HSE06": 4.2, "r²SCAN with spin–orbit coupling": 3.9}], "agreement": {"margin": 0.01, "all methods": {"on_each_member's_sign": {"agree": 3, "disagree": 0}, "on_each_pair's_order": {"agree": 2, "disagree": 1}}, "PBEsol against r²SCAN": {"on_each_member's_sign": {"agree": 3, "disagree": 0}, "on_each_pair's_order": {"agree": 3, "disagree": 0}, "mean_difference": 0.2, "mean_absolute_difference_as_percent_of_the_mean_size": 3.1, "mean_absolute_difference_in_changes_between_members_as_percent_of_their_mean_size": 5.8}, "LAK against r²SCAN": {"on_each_member's_sign": {"agree": 3, "disagree": 0}, "on_each_pair's_order": {"agree": 3, "disagree": 0}, "mean_difference": 0.0333, "mean_absolute_difference_as_percent_of_the_mean_size": 1.5, "mean_absolute_difference_in_changes_between_members_as_percent_of_their_mean_size": 4.3}, "HSE06 against r²SCAN": {"on_each_member's_sign": {"agree": 3, "disagree": 0}, "on_each_pair's_order": {"agree": 3, "disagree": 0}, "mean_difference": 0.0, "mean_absolute_difference_as_percent_of_the_mean_size": 1.0, "mean_absolute_difference_in_changes_between_members_as_percent_of_their_mean_size": 2.9}, "r²SCAN with spin–orbit coupling against r²SCAN": {"on_each_member's_sign": {"agree": 3, "disagree": 0}, "on_each_pair's_order": {"agree": 2, "disagree": 1}, "mean_difference": -2.3, "mean_absolute_difference_as_percent_of_the_mean_size": 35.4, "mean_absolute_difference_in_changes_between_members_as_percent_of_their_mean_size": 82.6}}}]}